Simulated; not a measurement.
{"formula": "Li4HoSc3Se8", "space_group": "R-3m", "property": "relaxed structure and formation energy", "method": {"name": "r²SCAN", "program": "our DFT code", "known_error": "On compounds of trivalent lanthanides with 4f in the core in our tests, it missed measured volumes by 1.5% and five formation enthalpies by 0.1 eV per atom on average. Its competing phases and elements may have used any of our builds. Put on one zero, their energies agreed within 0.13 meV per atom in nine of ten, but about one magnetic run in fifty ended in another state."}, "notes": ["A learned potential took the relaxation's first steps, and DFT finished it. No distortion of lower symmetry was looked for, except any that an order of spins or orbitals brings, so the crystal may be unstable against one.", "The hull is built from a list of measured and predicted phases of these elements, in the same method. Most of those were relaxed by a learned potential and then loosely by DFT, which in a few left the potential's cell as it was.", "A label such as Li1 counts that element's sites, in the structure's order.", "The formation energy is relative to bcc Li, hcp Ho (taken without spin, though weak 5d moments would lower that metal by about 20 meV per atom in r²SCAN with 4f frozen), hcp Sc (ferromagnetic in r²SCAN, unlike the real metal; the moments lower that metal by about 40 meV per Sc atom) and trigonal Se.", "Our list of phases has no other structure of this formula, so none was compared.", "Ho is calculated as trivalent, with its 4f electrons held in the core, so their moment and levels are left out. Its PAW file is pslibrary's, regenerated with an added f projector that was set by agreement with VASP.", "Holding 4f in the core leaves false steps in formation energy from one lanthanide to the next. The energy above the hull mostly cancels these steps. A frozen 4f shell overstates the lanthanides' contraction. In our r²SCAN tests against measured cells, insulators' volumes were typically 2% too large with Pr or Nd and 1 to 2% too small with Dy to Tm, against 0.5% too large with Y, La or Lu.", "The gap in r²SCAN is typically 20 to 30% too narrow, by our tests."], "caution": "Some of these results are doubtful; see the notes after them.", "values": {"formation_energy_eV_per_atom": -1.858, "energy_above_hull_meV_per_atom": 6, "band_gap_eV": 1.58, "density_g_per_cm3": 4.7, "volume_Å3_per_atom": 21.2, "magnetic_order_without_4f_moments": "none", "dimensions_of_bonding": 3, "is_polar": false, "nearest_neighbours_Å": {"Sc–Se": 2.72, "Li–Se": 2.74, "Ho–Se": 2.8}, "neighbours": {"Li1": "6 Se at 2.74 Å [LiSe₆ octahedron]", "Li2": "6 Se at 2.81 Å [LiSe₆ octahedron]", "Ho": "6 Se at 2.80 Å [HoSe₆ octahedron]", "Sc": "6 Se (4 at 2.72 and 2 at 2.73 Å) [ScSe₆ octahedron]", "Se1": "3 Sc at 2.73 Å and 3 Li at 2.81 Å", "Se2": "2 Sc at 2.72 Å, 3 Li (1 at 2.74 and 2 at 2.81 Å) and 1 Ho at 2.80 Å"}, "shortest_distances_of_other_pairs_Å": {"Li–Li": 3.91, "Ho–Sc": 3.91, "Sc–Sc": 3.91, "Li–Ho": 3.92, "Li–Sc": 3.92}, "lowest_mixture_of_other_formulas": [{"formula": "LiScSe2", "space_group": "R-3m", "share_of_atoms": 0.75, "formation_energy_eV_per_atom": -1.831, "structure_is_by_analogy": true}, {"formula": "LiHoSe2", "space_group": "R-3m", "share_of_atoms": 0.25, "formation_energy_eV_per_atom": -1.963, "structure_is_from": "the Materials Project"}], "energy_above_that_mixture_meV_per_atom": 6}, "structure": {"cell": {"a": 7.811, "c": 19.26}, "sites": [["Li", "3a", 0, 0, 0], ["Li", "9e", 0.5, 0, 0], ["Ho", "3b", 0, 0, 0.5], ["Sc", "9d", 0.5, 0, 0.5], ["Se", "6c", 0, 0, 0.2465], ["Se", "18h", 0.1619, 0.8381, 0.0851]], "relaxed_in": "r²SCAN", "before_relaxation": {"source": "a calculated one from the Alexandria database", "space_group": "R-3m", "cell": {"a": 7.83, "c": 19.303}, "sites": [["Li", "3a", 0, 0, 0], ["Li", "9e", 0.5, 0, 0], ["Ho", "3b", 0, 0, 0.5], ["Sc", "9d", 0.5, 0, 0.5], ["Se", "6c", 0, 0, 0.247], ["Se", "18h", 0.1617, 0.8383, 0.0845]]}}, "notes_on_the_results": {"notes": ["Through its 6 Se, Li1 shares edges with 6 Li and 6 Sc, and corners with 6 Ho. Through its 6 Se, Li2 shares edges with 6 Li, 2 Ho and 4 Sc, and corners with 6 Sc. Through its 6 Se, Ho shares edges with 6 Li and 6 Sc, and corners with 6 Li. Through its 6 Se, Sc shares edges with 6 Li, 2 Ho and 4 Sc, and corners with 6 Li.", "No moments survive from a start with parallel spins.", "Whether the band gap is direct is left open, since the calculated cell is nearly 4 copies of a smaller one, whose bands it folds together."]}, "run_times": {"relaxation_and_ground_state": ["The learned potential PET-OMat, first guess at the structure, which DFT may not use (16 atoms): 13 s on 4 vCPUs (AMD EPYC).", "Our DFT code, r²SCAN single point, 2 runs (16 atoms): 22 s (5×5×5 k-mesh) and 26 s (3×3×3 k-mesh, spin-polarised) on 4 vCPUs (Intel Xeon).", "Our DFT code, r²SCAN relaxation (16 atoms, 3×3×3 k-mesh, 6 steps): 20 s on 4 vCPUs (Intel Xeon).", "Our DFT code, r²SCAN single point with band energies, 2 runs (16 atoms, 3×3×3 k-mesh): 15 s (bands at 3 k-points) and 26 s (bands at 39 k-points) on 4 vCPUs (Intel Xeon).", "Together these used 8.1 vCPU-minutes."]}}